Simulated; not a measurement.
{"formula": "CuMg2GaSe4", "space_group": "I-42m", "property": "point defect", "of": {"defect": "Ga on Mg's site"}, "method": {"name": "r²SCAN supercell at one k-point, searched from several starting structures in PBEsol, corrected for its size, and set against HSE06's band edges", "program": "VASP 6.6.1, with our DFT code for the band edges and the permittivity, and pydefect 0.10.1 for the correction"}, "notes": ["Charges from +1 to −1 were calculated, in a supercell of 48 atoms whose images lie 10.8 Å apart. There, at one mean-value k-point, away from Γ, VASP relaxed eleven defect structures with PBEsol, and then, with r²SCAN, the best at each charge that the defect held. A relaxation stops, often at its first step in the second functional, once it is predicted to gain under 4 meV more in the first or 8 meV in the second, and that gain is counted. One that runs out of steps may have up to 50 meV left. The size correction (after Kumagai and Oba) uses a static permittivity of 8.4 to 8.6 by axis.", "Only the nearest neighbours are listed, so longer bonds may be left out.", "The remaining notes are on the crystal's structure and ground state.", "r²SCAN puts Cu's and Ag's filled d levels too high, so such a compound's gap is typically 0.6 to 1.1 eV too narrow, and can close."], "caution": "Some of these results are doubtful; see the notes after them.", "structure": {"cell": {"a": 5.779, "c": 11.509}, "sites": [["Cu", "2a", 0, 0, 0], ["Mg", "4d", 0, 0.5, 0.25], ["Ga", "2b", 0, 0, 0.5], ["Se", "8i", 0.2481, 0.2481, 0.3837]], "relaxed_in": "r²SCAN", "starting_structure": "a calculated one, made by putting other elements into a structure from the Materials Project or the Crystallography Open Database and relaxing it with the learned potential PET-OMat"}, "values": {"host_band_gap_eV": 2.21, "stable_charges": [1, 0], "further_charges_may_be_stable": true, "transition_levels": [{"charges": "+1/0", "above_valence_band_eV": null, "below_conduction_band_eV": null}], "formation_energy_with_fermi_level_at_valence_band_top_eV": {"+1": -1.03, "0": null, "-1": 3.27}, "formation_energy_with_fermi_level_in_mid_gap_eV": 0.08, "growth_for_these_energies": {"favours_the_defect": "most", "chemical_potentials_from_elements_at_0_K_eV": {"Ga": -0.47, "Mg": -2.03}, "in_equilibrium_with": ["the phases into which the crystal would decompose, in its place", "solid MgSe from the Materials Project", "solid GaSe from the Materials Project"]}, "opposite_growth": {"chemical_potentials_from_elements_at_0_K_eV": {"Ga": -1.34, "Mg": -2.47}, "in_equilibrium_with": ["the phases into which the crystal would decompose, in its place", "solid MgSe from the Materials Project", "solid CuGaSe₂ from the Materials Project", "solid Cu₂GaSe₃ from OQMD"], "adds_to_formation_energy_eV": 0.43}, "unpaired_electrons": {"+1": 0, "0": 1}}, "ground_state": {"method": "r²SCAN", "program": "our DFT code", "energy_above_hull_meV_per_atom": 30, "magnetic_order": "none"}, "notes_on_the_results": {"notes": ["Aligned by the mean electrostatic potential, HSE06's valence-band top lies 0.66 eV below r²SCAN's, and its conduction-band bottom 0.13 eV above r²SCAN's, whose gap is 1.43 eV with the supercell's settings. Unless it is said below, a deep level stays put while those edges move, so its depth changes by that edge's shift.", "It isn't known whether the defect can turn negative.", "At a charge of +1, it has 4 Se at 2.45 Å, where Mg had 4 Se at 2.56 Å. At a charge of 0 the defect has the localised electron. 32% of its orbital is on one Ga, with 43% in all on four Se nearby. The Ga's 4 bonds to Se, of 2.45 Å, lengthen by 0.14 Å.", "At a charge of −1 it or the atoms near it can rearrange, but the best such structure that was found misses being stable by 0.11 eV where it comes nearest: it has 3 Se at 2.55 to 2.73 Å, 1 Cu at 2.66 Å, 1 Mg at 2.82 Å and 1 Ga at 3.06 Å, where Mg had 4 Se at 2.56 Å (of which 1 Se is now 4.00 Å away), and lies 1.7 Å off the site.", "These energies put the crystal 30 meV per atom above its competing phases of other formulas, so it is taken as level with them, which narrows the chemical potentials' range or fixes them.", "The following capture's numbers are only for information, and aren't settled, since the energy of one of its two charges isn't. At a charge of 0 the defect can capture a hole from the valence-band top, which frees 1.98 eV. The atoms then move, by 3.6 amu^½ Å in mass-weighted distance, and give 0.46 eV to phonons, so the emission peaks at 1.52 eV. Of that relaxation, 0.08 eV is the correction for the cell's size, mostly for the ions' polarisation beyond it. The motion and its forces are only those within the cell. By the forces that set off that motion, the phonons' mean energy is 21 meV, and so the Huang–Rhys factor is 23. That makes the band 0.23 eV wide at half its height in the cold, and 0.37 eV at 300 K. The two states' parabolas cross 1.2 eV up, which is the classical barrier to capture without light. Any error in HSE06's gap passes into these energies.", "At a charge of 0 the electron is loosely trapped. In our tests such ones came out up to 1.1 eV deeper than in HSE06, so that charge's energy and levels aren't settled.", "These numbers aren't settled, and are only for information. With the Fermi level at the valence-band top, the formation energy came out at 0.95 eV at a charge of 0. A localised carrier's energy is from an orbital of the distorted cell without it, and moves with its band edge from r²SCAN to HSE06. Counted from the valence-band top, the runs put the level (+1/0) at 1.98 eV.", "With the Fermi level less than 1.03 eV above the valence-band top its energy is below zero, so it would form until it had pushed the Fermi level back."], "on_the_method": {"known_error": "This sort of defect wasn't checked systematically, but donors' levels deeper than 0.1 eV were 0.4 eV from measured ones on average, and anion vacancies' 0.6 eV; formation energies were 0.5 eV off for Schottky and Frenkel pairs, nearly all in halides, and a like calculation of neutral oxygen vacancies was 0.8 eV off."}}, "run_times": {"this_property": ["Our DFT code, r²SCAN single point (8 atoms, 75 k-points): 12 s on 4 vCPUs (Intel Xeon Platinum 8488C).", "Our DFT code, HSE06 single point with band energies (8 atoms, 75 k-points, bands at 2 k-points): 62 s on 16 vCPUs (AMD EPYC).", "Our DFT code, r²SCAN single point with band energies (8 atoms, 5×5×5 k-mesh, bands at 4 k-points): 7 s on 4 vCPUs (Intel Xeon 6975P-C).", "Our DFT code, r²SCAN DFPT Γ-point phonons, permittivity and Born charges with their ground state (8 atoms, 147 k-points, further k-points of its own for the field's response): 2.2 min on 4 vCPUs (Intel Xeon 6975P-C).", "pydefect, finite-size charge corrections, 18 runs: 1 to 3 s each on 4 vCPUs, summing to 38 s.", "Its runs, timed or not, include those on the perfect crystal, and any on an element, but not those behind its hull of competing phases."]}}